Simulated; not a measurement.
{"formula": "Cr2AlB2", "space_group": "Cmmm", "property": "electron–phonon coupling and superconductivity", "method": {"name": "An attempt at harmonic phonons and their coupling to the electrons by linear response in r²SCAN, without spin–orbit coupling, and then at the isotropic Eliashberg equations, with an assumed μ* of 0.13, the conventional value (arXiv:cond-mat/9604124), which we take at the phonons' root mean square energy", "program": "dft", "known_error": "In our tests on 39 superconductors it gave 0.3 to 5.5 times the measured transition temperature, and typically 1.3 times, on 20 its λ was typically 1.5 times the value inferred from experiment, and a few metals that hardly superconduct, or don't, got transitions of up to 12 K."}, "notes": ["With an eighth of the points on the mesh for the Fermi surface, λ comes out within 1%. The full mesh's density of states is within 3% of the converged one. The phonons' own mesh wasn't refined. At q = (0, 0, 0.5), q = (0, 1, 0.5) and q = (0.5, 0.5, 0) in the reciprocal axes of the cell that is given, where a distortion would double the primitive cell, the phonons are merely interpolated, so an instability there could be missed.", "The remaining notes are on the crystal's structure and ground state.", "r²SCAN can give a metal moments that are too large, or that the real one lacks, and can choose the wrong order."], "caution": "Some of these results are doubtful; see the notes after them.", "structure": {"cell": {"a": 2.917, "b": 10.998, "c": 2.928}, "sites": [["Cr", "4i", 0, 0.1478, 0], ["Al", "2c", 0.5, 0, 0.5], ["B", "4j", 0, 0.2945, 0.5]], "relaxed_in": "r²SCAN", "starting_structure": "a calculated one from the Materials Project"}, "values": {"electron_phonon_coupling_lambda": null, "superconducting_temperature_K": null}, "ground_state": {"method": "r²SCAN", "program": "dft", "energy_above_hull_meV_per_atom": 0, "magnetic_order": "antiferromagnetic"}, "notes_on_the_results": {"notes": ["No value is given. The ground state has moments, which a run in PBEsol didn't keep, and this calculation is of the crystal without them.", "The run's numbers follow all the same. They may be far off.", "The DFT code relaxed the crystal again in r²SCAN, where its volume is 1.0% smaller. Linear response gave its harmonic phonons and their coupling to the electrons, on a mesh that stands for a supercell 12 Å wide. The electrons' smearing of 0.4 eV, with which the phonons were calculated, can hide a weak charge-density wave. For the sums over the Fermi surface, the phonons and their coupling were interpolated onto a much denser mesh.", "Coupling: λ = 0.16, with 0.45 states per eV per atom at r²SCAN's Fermi level. The density of states is averaged over much less than 0.1 eV, and a mean over that range differs from it. The phonons that couple have a logarithmic mean of 45.9 meV and a root mean square of 54.2 meV, so λ⟨ω²⟩ = 465 meV². That product goes inversely as the mass of the atoms that move, so it weighs light atoms most, and compares the strength of scattering only between crystals of like masses. The highest phonon is 111.5 meV.", "Phonons under 42.3 meV give half of λ. By wavevector, the 38% of the zone that couples most strongly gives half. The three lowest of the 15 branches give 21%. By the atoms that move, Cr gives 0.08, Al gives 0.03 and B gives 0.05.", "Transition: the isotropic Eliashberg equations give none down to 0.1 K with an assumed repulsion of μ* = 0.13, or even 0.10.", "The coupling makes the electrons 1 + λ = 1.16 times as heavy, and with that their heat capacity over the temperature is γ = 6.08 mJ/(mol K²) per formula unit. The bands alone give a plasma energy of E = 3.5 eV and a Fermi speed of v = 0.32 × 10⁶ m/s, in the mean over directions. With no isotropic transition, no gap, penetration depth or coherence length is given."]}, "run_times": {"this_property": ["r²SCAN single point, 2 runs (5 atoms): 5 s (216 k-points) and 11 s (1,944 k-points) on 4 vCPUs (AMD EPYC).", "r²SCAN relaxation (5 atoms, 800 k-points, 6 steps): 12 s on 4 vCPUs (AMD EPYC).", "r²SCAN DFPT electron–phonon coupling with its ground state, Boltzmann resistivity and Eliashberg equations (5 atoms, 972 k-points, 36-point q-mesh, 18,432-point fine k- and q-mesh): 15 min on 60 vCPUs (Intel Xeon).", "Together these used 15 vCPU-hours."]}}